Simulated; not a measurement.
{"formula": "BaAuGe2", "space_group": "Cmcm", "property": "Mössbauer parameters", "of": {"nucleus": "197Au"}, "method": {"name": "r²SCAN", "program": "dft", "known_error": "Those of linear gold(I) were 11 to 38% too small, and those of square-planar gold(III) up to 1.9 mm/s off, most of all where the measured one is near zero."}, "notes": ["Spin–orbit coupling is left out, which can move the gradients at and beside Au. In our tests it moved some heavy elements' by next to nothing, and Bi's in Bi₂Se₃ by over half.", "The line was fitted to shifts from −1.47 to +2.45 mm/s, so one outside that range may be further off."], "caution": "The crystal's structure or ground state is in some doubt; see the notes after the results.", "values": {"sites": {"Au": {"isomer_shift_mm_per_s": null, "quadrupole_splitting_mm_per_s": 0.88, "Vzz_1e21_V_per_m2": 8.32, "asymmetry": 0.07, "Vzz_axis": "along a"}}}, "structure": {"cell": {"a": 4.824, "b": 18.37, "c": 4.47}, "sites": [["Ba", "4c", 0, 0.107, 0.25], ["Au", "4c", 0, 0.3212, 0.25], ["Ge", "4c", 0, 0.4633, 0.25], ["Ge", "4c", 0, 0.7517, 0.25]], "relaxed_in": "r²SCAN", "starting_structure": "a calculated one from the Alexandria database"}, "ground_state": {"method": "r²SCAN", "program": "dft", "energy_above_hull_meV_per_atom": 28, "magnetic_order": "none"}, "notes_on_the_results": {"notes": ["The parameters are for atoms at rest. Velocities are for the γ ray of 77.3 keV. The splitting has the sign of eQVzz, for the ground level's tabulated quadrupole moment Q of +547 mb (Stone, IAEA, INDC(NDS)-0833, 2021).", "At Au the isomer shift comes out as +3.41 mm/s.", "By Löwdin's projections in the DFT code, Au's d orbitals hold 9.54 electrons, and dxy + dx²−y² − (dxz + dyz)/2 − dz² is +0.01, with z along the axis of Vzz. These counts move charge from anions to cations, so they compare only between sites with like neighbours, and to about 0.03 electron. A positive imbalance makes Vzz more positive, but uneven p orbitals, which aren't counted, often outweigh it.", "The isomer shift is against a source in Pt, from the density at the nucleus by a straight line that is fitted to the measured shifts of 12 sites. It misses those by nearly a fifth of their range, so the shift isn't given as a value.", "The remaining notes are on the crystal's structure and ground state.", "Another structure of this formula, one built by analogy with a form of BaLaSi₂, in space group Cmcm too but with its atoms arranged differently, lies 19 meV per atom below the crystal."]}, "run_times": {"this_property": ["r²SCAN single point with electric field gradients (8 atoms, 1,944 k-points): 2.4 min on 4 vCPUs (Intel Xeon).", "r²SCAN single point with electric field gradients on a coarser k-mesh as a check (8 atoms, 1,080 k-points): 79 s on 4 vCPUs (Intel Xeon).", "r²SCAN single point (8 atoms, 448 k-points): 30 s on 4 vCPUs (AMD EPYC).", "Together these used 17 vCPU-minutes."]}}